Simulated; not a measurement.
{"what": "Decomposition of Pt(CH3)2(CO)2 in the gas", "formula": "PtC4H6O2", "about": "The first step by which one uncharged molecule falls into two, in the gas, which competes with atomic layer deposition. Routes of several steps, chains of radicals, reactions between molecules and those on surfaces weren't searched, and any of them can be far faster. The molecule is a precursor, a co-reactant or a possible by-product of a cycle that deposits a conductor, and may never have been made. Formulas show which atoms are joined, and no multiple bonds.", "method": {"program": "The DFT code, in Gaussian basis sets, with all electrons and scalar relativity (X2C), but for the values that are marked as in plane waves.", "search": "The learned potential OrbMol-v2 searched each species' shapes, conformers and spins. It also ranked the breaking of every bond outside a ring, and the usual eliminations, in which an atom or group moves through a ring of up to six to another that then leaves. It sought the saddles of up to six with low products. DFT followed the loss of each ligand from a metal, and what the potential found likeliest of the rest. Retro-ene steps, those that break two bonds of a ring, and most within one alkyl group weren't searched.", "structures": "The lowest few forms of each low spin, and the saddles, were relaxed in PBE0-D3(BJ), which also gave the harmonic vibrations. That used x2c-TZVPPall on C and H, and the energies' basis on other atoms.", "energies": "Single points on those structures, each with a search for lower electronic states, in x2c-TZVPPall (quadruple zeta from K on) with added diffuse functions, and with no counterpoise correction. Open shells are unrestricted, and so is a singlet where that lowers it. Each species has the spin that is lowest in ωB97M-V, which is the main method, and a saddle has the molecule's. ωB97M(2) is a double hybrid, which can fail badly for a partly filled d shell.", "CCSD(T)": "On restricted Hartree–Fock orbitals, in x2c-TZVPPall, plus MP2's change on going to x2c-QZVPPall with added diffuse functions. Hf to Hg instead have cc-pwCVTZ-PP and cc-pwCVQZ-PP, with core potentials. The valence is correlated, with any shells just under it. It isn't extrapolated to a complete basis.", "plane_waves": "Four functionals that are used on metals' surfaces are shown for comparison, and enter no rate. They are PAW single points on the same structures and spins, with 10 Å or more between periodic images, and cutoffs centred on 510 or 570 eV. RPBE has no dispersion, and optB88-vdW is close kin to rev-vdW-DF2, so their agreement shows little.", "thermal_terms": "An ideal gas of rigid rotors with unscaled harmonic vibrations, in one conformer. The entropy of modes under about 100 cm⁻¹ is damped by Grimme's formula. All the methods share these terms, and the spin–orbit shift.", "charges_and_bond_orders": "Intrinsic charges come from the DFT code's own form of intrinsic atomic orbitals, and bond orders are Wiberg–Mayer indices in similar orbitals.", "rates": "A channel with a saddle has transition-state theory's rate, with no tunnelling. One without is a rough ceiling, as no path was calculated: the equilibrium constant, times the rate at which its products would rejoin at every collision of hard spheres 5 Å across. That ceiling and kT/h cap every channel. A barrier to rejoining, a change of spin or the need to line up can make the real rate lower by powers of ten. Each is then slowed to 100 Pa of N2 by Lindemann and Hinshelwood's formula, with strong collisions and harmonic states. They're forward rates alone, and an error of 10 kJ/mol changes one 8-fold at 300 °C. The shared entropies' error can be tenfold too, and isn't in the spread."}, "check_against_measurements": "On 25 measured binding enthalpies of neutral ligands (mostly CO on transition metals, and amines and ethers on group 13), ωB97M-V is off by a mean of 13 kJ/mol (12%), and misses the marks that were set beforehand. A check on 9 measured activation energies (of β-hydride elimination from alkyls of B, Al and Ga, and of the decay of SiH4, Si2H6 and GeH4) missed its marks, as only 5 gave a saddle in PBE0. With ωB97M-V added for such saddles, 9 of the same cases give one, and ωB97M-V is off by a mean of 10 kJ/mol (6.3%), and most on Si2H6, whose saddle lies under its products. Its changes between like molecules are 83% off, and too few are clear for a verdict. On 30 measured transition metals' bond enthalpies (nearly all to F, Cl or methyl, and none of them to Zr or Hf), ωB97M-V is off by a mean of 18 kJ/mol (4.8%), and passes the marks that were set beforehand. Those had too few cases like this molecule's fastest channel to check it. Against 5 measured rates of silanes' and aluminium alkyls' eliminations at high pressure, the rates were off by a mean factor of 18.1 in ωB97M-V, 19.8 in PBE0-D3(BJ) and 86.0 in r²SCAN-D4. As free-energy barriers, in ωB97M-V, 8 differences between them of over 0.2 eV (0.68 on average) were 29% off, and 100% had the right sign. So ωB97M-V missed our pass mark (tenfold, with differences under 50% off and 85% right in sign). No transition metal's rate was checked, nor the slowing at low pressure.", "searched": {"starts_of_the_molecule": 26, "channels_ranked_by_the_learned_potential": 7, "saddles_sought": 2, "saddles_that_it_found": 2}, "channels": [{"reaction": "Pt(CH3)2(CO)2 → Pt(CH3)2(CO) + CO", "how": "a ligand leaves the metal", "products_less_the_molecule": {"enthalpy_at_298_K_kJ_per_mol": {"ωB97M-V": 135.8, "PBE0-D3(BJ)": 152.1, "r²SCAN-D4": 157.2, "ωB97M(2)": 145.2, "CCSD(T)": 132.8}, "agreement": "They agree on its sign, and span 24 kJ/mol, or 18% of ωB97M-V's.", "the_same_in_plane_waves": {"rev-vdW-DF2": 143.8, "r²SCAN+rVV10": 156.4, "optB88-vdW": 138.3, "RPBE": 117.5}, "spin–orbit_shift_within_those_kJ_per_mol (self-consistent two-component PBE0's)": -0.5, "PBE0-D3(BJ)_entropy_at_298_K_and_1_bar_J_per_mol_K": 154}, "ceiling_on_the_forward_rate_at_300_°C": {"log10_per_s_in_100_Pa_of_N2": {"ωB97M-V": 4.1, "PBE0-D3(BJ)": 3.3, "r²SCAN-D4": 3.0, "ωB97M(2)": 3.7, "CCSD(T)": 4.2}, "in_ωB97M-V": {"at_high_pressure": {"log10_per_s": 5.6, "Arrhenius_energy_kJ_per_mol": 135, "log10_of_the_prefactor_per_s": 17.9}, "log10_of_the_share_of_10_Pa_of_this_reactant_that_this_step_alone_would_split_at_equilibrium": -0.3}}}, {"reaction": "Pt(CH3)2(CO)2 → Pt(CO)2 + C2H6", "how": "C and C join and leave the same Pt", "products_less_the_molecule": {"enthalpy_at_298_K_kJ_per_mol": {"ωB97M-V": -4.6, "PBE0-D3(BJ)": -6.9, "r²SCAN-D4": 4.8, "ωB97M(2)": 1.0, "CCSD(T)": -6.8}, "agreement": "They disagree on its sign, and span 12 kJ/mol, or 256% of ωB97M-V's.", "the_same_in_plane_waves": {"rev-vdW-DF2": -12.0, "r²SCAN+rVV10": 6.1, "optB88-vdW": -15.7, "RPBE": -45.6}, "spin–orbit_shift_within_those_kJ_per_mol (self-consistent two-component PBE0's)": 4.3, "PBE0-D3(BJ)_entropy_at_298_K_and_1_bar_J_per_mol_K": 131}, "saddle": {"notes": "It's the lowest of 16 tries with the learned potential, refined in PBE0-D3(BJ). Only the potential's own saddle, which lies close by, was followed downhill to both sides.", "over_the_molecule": {"enthalpy_at_298_K_kJ_per_mol": {"ωB97M-V": 191.6, "PBE0-D3(BJ)": 186.5, "r²SCAN-D4": 184.8, "ωB97M(2)": 191.8, "CCSD(T)": 194.1}, "agreement": "They agree on its sign, and span 9 kJ/mol, or 5% of ωB97M-V's.", "the_same_in_plane_waves": {"rev-vdW-DF2": 170.2, "r²SCAN+rVV10": 184.1, "optB88-vdW": 172.5, "RPBE": 170.3}, "spin–orbit_shift_within_those_kJ_per_mol (self-consistent two-component PBE0's)": 0.1, "PBE0-D3(BJ)_entropy_at_298_K_and_1_bar_J_per_mol_K": -11}, "in_PBE0-D3(BJ)": {"imaginary_wavenumber_cm⁻¹": 515, "breaking": [{"bond": "Pt–C", "length_Å": 2.211, "PBE0_order": 0.33}, {"bond": "Pt–C", "length_Å": 2.211, "PBE0_order": 0.33}], "forming": [{"bond": "C–C", "length_Å": 2.056, "PBE0_order": 0.63}], "atoms_Å": "Pt 0.000 0.000 0.000; C -0.230 0.816 -2.042; H -0.798 1.577 -1.484; H 0.513 1.339 -2.633; H -0.890 0.230 -2.672; C 1.346 -0.457 -1.693; H 2.210 0.195 -1.752; H 1.070 -0.832 -2.672; H 1.561 -1.331 -1.058; C 1.267 0.421 1.359; O 1.958 0.714 2.217; C -1.779 -0.585 0.350; O -2.809 -0.988 0.626"}}, "forward_rate_at_300_°C": {"log10_per_s_in_100_Pa_of_N2": {"ωB97M-V": -5.0, "PBE0-D3(BJ)": -4.5, "r²SCAN-D4": -4.3, "ωB97M(2)": -5.0, "CCSD(T)": -5.2}, "in_ωB97M-V": {"at_high_pressure": {"log10_per_s": -5.0, "Arrhenius_energy_kJ_per_mol": 196, "log10_of_the_prefactor_per_s": 12.9}, "log10_of_the_share_of_10_Pa_of_this_reactant_that_this_step_alone_would_split_at_equilibrium": 0.0}}}, {"reaction": "Pt(CH3)2(CO)2 → Pt(CH3)(CO)2 + CH3", "how": "a ligand leaves the metal", "products_less_the_molecule": {"enthalpy_at_298_K_kJ_per_mol": {"ωB97M-V": 273.7, "PBE0-D3(BJ)": 259.4, "r²SCAN-D4": 244.7, "ωB97M(2)": 284.6, "CCSD(T)": 276.6}, "agreement": "They agree on its sign, and span 40 kJ/mol, or 15% of ωB97M-V's.", "the_same_in_plane_waves": {"rev-vdW-DF2": 254.9, "r²SCAN+rVV10": 246.1, "optB88-vdW": 247.9, "RPBE": 220.0}, "spin–orbit_shift_within_those_kJ_per_mol (self-consistent two-component PBE0's)": 0.4, "PBE0-D3(BJ)_entropy_at_298_K_and_1_bar_J_per_mol_K": 159}, "ceiling_on_the_forward_rate_at_300_°C": {"log10_per_s_in_100_Pa_of_N2": {"ωB97M-V": -6.6, "PBE0-D3(BJ)": -5.3, "r²SCAN-D4": -4.0, "ωB97M(2)": -7.6, "CCSD(T)": -6.9}, "in_ωB97M-V": {"at_high_pressure": {"log10_per_s": -6.6, "Arrhenius_energy_kJ_per_mol": 272, "log10_of_the_prefactor_per_s": 18.2}, "log10_of_the_share_of_10_Pa_of_this_reactant_that_this_step_alone_would_split_at_equilibrium": -6.3}}}], "these_channels_together": {"conditions": "10 Pa of the vapour in 100 Pa of N2. In ωB97M-V at 300 °C the fastest is Pt(CH3)2(CO)2 → Pt(CH3)2(CO) + CO, which has only a ceiling. It's for single molecules, with no oligomer counted.", "fastest_of_them_at_300_°C": "the same in every method", "log10_of_the_ceiling_on_the_forward_rate_per_s": {"100 °C": {"ωB97M-V": -1.1, "PBE0-D3(BJ)": -3.3, "r²SCAN-D4": -4.0, "ωB97M(2)": -2.4, "CCSD(T)": -0.8}, "200 °C": {"ωB97M-V": 2.3, "PBE0-D3(BJ)": 1.0, "r²SCAN-D4": 0.5, "ωB97M(2)": 1.6, "CCSD(T)": 2.5}, "300 °C": {"ωB97M-V": 4.1, "PBE0-D3(BJ)": 3.3, "r²SCAN-D4": 3.0, "ωB97M(2)": 3.7, "CCSD(T)": 4.2}, "400 °C": {"ωB97M-V": 5.1, "PBE0-D3(BJ)": 4.6, "r²SCAN-D4": 4.4, "ωB97M(2)": 4.8, "CCSD(T)": 5.2}}, "spread_across_methods_in_powers_of_ten": {"100 °C": 3.2, "200 °C": 2.0, "300 °C": 1.2, "400 °C": 0.8}, "°C_at_which_the_ceiling_on_the_forward_rate_reaches_0.01_per_s": {"ωB97M-V": 85, "PBE0-D3(BJ)": 125, "r²SCAN-D4": 140, "ωB97M(2)": 105, "CCSD(T)": 75}, "°C_at_which_Pt(CH3)2(CO)2 → Pt(CH3)2(CO) + CO_alone_would_split_1%_of_10_Pa_of_its_reactant_at_equilibrium": {"ωB97M-V": 165, "PBE0-D3(BJ)": 220, "r²SCAN-D4": 235, "ωB97M(2)": 195, "CCSD(T)": 155}}, "species": [{"species": "Pt(CH3)2(CO)2", "spin_in_ωB97M-V": "singlet", "spins_relaxed_in_DFT": ["singlet"], "in_PBE0-D3(BJ)": {"ligands": [{"ligand": "CH3", "count": 2, "distances_Å": {"Pt–C": [2.083]}, "summed_bond_order": 0.61, "intrinsic_charge_e": -0.34}, {"ligand": "CO", "count": 2, "distances_Å": {"Pt–C": [1.916]}, "summed_bond_order": 0.74, "intrinsic_charge_e": -0.03}], "centre's_charge_e": {"intrinsic": 0.74, "Bader": 0.5}, "dipole_moment_D": 0.98, "highest_filled_level_eV": -7.71, "orbital_gap_eV": 5.66, "zero_point_energy_kJ_per_mol": 236.0, "entropy_at_298_K_J_per_mol_K": 414, "atoms_Å": "Pt 0.000 0.000 0.000; C -0.893 0.282 -1.860; H -1.910 0.674 -1.825; H -0.281 0.955 -2.461; H -0.922 -0.688 -2.364; C 1.768 -0.005 -1.099; H 1.982 1.027 -1.390; H 1.625 -0.588 -2.009; H 2.638 -0.394 -0.569; C 1.055 -0.284 1.574; O 1.727 -0.453 2.469; C -1.752 0.060 0.774; O -2.808 0.106 1.177"}}, {"species": "Pt(CH3)2(CO)", "spin_in_ωB97M-V": "singlet", "spins_relaxed_in_DFT": ["singlet"], "in_PBE0-D3(BJ)": {"ligands": [{"ligand": "CH3", "count": 1, "distances_Å": {"Pt–C": [2.019]}, "summed_bond_order": 0.93, "intrinsic_charge_e": -0.05}, {"ligand": "CH3", "count": 1, "distances_Å": {"Pt–C": [2.032]}, "summed_bond_order": 0.62, "intrinsic_charge_e": -0.41}, {"ligand": "CO", "count": 1, "distances_Å": {"Pt–C": [1.898]}, "summed_bond_order": 0.87, "intrinsic_charge_e": -0.09}], "centre's_charge_e": {"intrinsic": 0.54, "Bader": 0.35}, "atoms_Å": "Pt 0.000 0.000 0.000; C -1.448 1.029 -0.960; H -2.215 1.282 -0.229; H -1.861 0.412 -1.753; H -0.997 1.933 -1.371; C -0.298 -1.597 -1.220; H -1.298 -2.031 -1.123; H 0.428 -2.368 -0.918; H -0.122 -1.376 -2.276; C 0.332 1.452 1.176; O 0.526 2.326 1.877"}}, {"species": "CO", "spin_in_ωB97M-V": "singlet", "in_PBE0-D3(BJ)": {"bond_lengths_Å": {"C–O": [1.12]}, "atoms_Å": "C 0.000 0.000 0.000; O -1.112 0.001 -0.160"}}, {"species": "Pt(CH3)(CO)2", "spin_in_ωB97M-V": "doublet", "spins_relaxed_in_DFT": ["doublet"], "in_PBE0-D3(BJ)": {"ligands": [{"ligand": "CH3", "count": 1, "distances_Å": {"Pt–C": [2.097]}, "summed_bond_order": 0.67, "intrinsic_charge_e": -0.23}, {"ligand": "CO", "count": 2, "distances_Å": {"Pt–C": [1.896]}, "summed_bond_order": 0.85, "intrinsic_charge_e": -0.12}], "centre's_charge_e": {"intrinsic": 0.46, "Bader": 0.3}, "atoms_Å": "Pt 0.000 0.000 0.000; C 2.084 -0.211 0.091; H 2.365 -1.254 -0.019; H 2.416 0.173 1.056; H 2.512 0.385 -0.715; C -0.412 -1.826 -0.303; O -0.574 -2.938 -0.481; C 0.003 1.877 0.286; O 0.088 2.998 0.460"}}, {"species": "CH3", "spin_in_ωB97M-V": "doublet", "in_PBE0-D3(BJ)": {"bond_lengths_Å": {"C–H": [1.08]}, "atoms_Å": "C 0.000 0.000 0.000; H 0.208 0.568 0.894; H -0.318 -1.029 0.076; H 0.110 0.460 -0.970"}}, {"species": "Pt(CO)2", "spin_in_ωB97M-V": "singlet", "in_PBE0-D3(BJ)": {"ligands": [{"ligand": "CO", "count": 2, "distances_Å": {"Pt–C": [1.888]}, "summed_bond_order": 0.88, "intrinsic_charge_e": 0.0}], "centre's_charge_e": {"intrinsic": 0.01, "Bader": 0.11}, "atoms_Å": "Pt 0.000 0.000 0.000; C 1.127 -1.502 0.200; O 1.773 -2.404 0.427; C -1.208 1.409 0.351; O -1.933 2.218 0.667"}}, {"species": "C2H6", "spin_in_ωB97M-V": "singlet", "in_PBE0-D3(BJ)": {"bond_lengths_Å": {"C–H": [1.09], "C–C": [1.52]}, "atoms_Å": "C 0.000 0.000 0.000; H -0.835 0.075 -0.699; H 0.750 -0.650 -0.455; H 0.440 0.995 0.092; C -0.451 -0.534 1.348; H -0.893 -1.528 1.256; H -1.201 0.117 1.803; H 0.384 -0.609 2.047"}}], "relaxed_again_in_plane_waves": {"method": "From the same search, relaxed in rev-vdW-DF2 with the spin held, and with vibrations by finite differences. Its entropy is harmonic, at 1 bar, with softer modes raised to 50 cm⁻¹.", "species": [{"species": "Pt(CH3)2(CO)2", "in_rev-vdW-DF2": {"spin": "singlet", "entropy_at_298_K_J_per_mol_K": 428, "wavenumbers_cm⁻¹_(imaginary_as_negative)": "61 70 71 83 101 112 271 408 417 431 459 467 483 528 552 743 786 844 852 1203 1222 1409 1410 1426 1432 2035 2084 2942 2944 3017 3022 3039 3042"}}]}, "run_times": ["search over shapes, conformers and spins, with the learned potential OrbMol-v2, 7 runs (2 to 13 atoms): 9 to 62 s each on 4 vCPUs (AMD EPYC, Intel Xeon).", "rev-vdW-DF2 relaxations and vibrations in plane waves, in the DFT code (13 atoms): 1,009 s on 8 vCPUs (AMD EPYC).", "single points in four functionals in plane waves, in the DFT code, 9 runs (2 to 13 atoms): 52 to 243 s each on 8 vCPUs (AMD EPYC).", "PBE0-D3(BJ) relaxations and vibrations, in the DFT code (13 atoms): 175 s on 8 vCPUs (AMD EPYC).", "single points in four functionals, with PBE0's charges and bond orders, in the DFT code, 2 runs (13 atoms): 122 to 132 s each on 8 vCPUs (AMD EPYC).", "survey of the ways to fall apart, with the learned potential OrbMol-v2 (13 atoms): 59 s on 4 vCPUs (AMD EPYC).", "PBE0 single points without and with spin–orbit coupling, in the DFT code, 8 runs (2 to 13 atoms): 3 to 59 s each on 4 vCPUs (AMD EPYC).", "CCSD(T) in a triple-zeta basis, and MP2 in a quadruple-zeta one, in the DFT code, 4 runs (9 to 13 atoms): 75 to 557 s each on 16 vCPUs (AMD EPYC).", "PBE0-D3(BJ) relaxations and vibrations, in the DFT code, 6 runs (2 to 11 atoms): 8 to 624 s each on 4 vCPUs (AMD EPYC).", "single points in four functionals, with PBE0's charges and bond orders, in the DFT code, 6 runs (2 to 11 atoms): 7 to 291 s each on 4 vCPUs (AMD EPYC).", "CCSD(T) in a triple-zeta basis, and MP2 in a quadruple-zeta one, in the DFT code, 3 runs (2 to 8 atoms): 4 to 8 s each on 4 vCPUs (AMD EPYC).", "search for a saddle point, with the learned potential OrbMol-v2, 2 runs (13 atoms): 179 to 192 s each on 4 vCPUs (AMD EPYC).", "CCSD(T) in a triple-zeta basis, and MP2 in a quadruple-zeta one, in the DFT code (5 atoms): 45 s on 8 vCPUs (AMD EPYC).", "PBE0-D3(BJ) saddle search and vibrations, in the DFT code (13 atoms): 175 s on 8 vCPUs (AMD EPYC)."]}